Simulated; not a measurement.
{"formula": "NbMnFe4", "space_group": "F-43m", "property": "phonon-limited electrical resistivity", "method": {"name": "Harmonic phonons and their coupling to each spin's electrons by linear response in PBEsol, without spin–orbit coupling, and then the Boltzmann equation with the spins held in the ground state's order, whose result our own script scales to the converged plasma energies", "program": "dft", "known_error": "It leaves out magnons and disorder of the spins, and in our tests it gave 0.24 to 0.79 times the measured resistivities of seven magnets that are ordered at 300 K, and Fe's current a polarisation of 21%, against 77% measured in a film (arXiv:2412.20531)."}, "notes": ["Its metals are perfectly ordered here, and a real alloy of them may not be. The resistivity is the ordered model's. Scattering by disorder is left out, and can far outweigh the phonons', so the disordered alloy's may be many times higher.", "The mesh of phonons stands for a supercell 12 Å wide.", "The current is shared between the spins by Ziman's formula, as if only phonons scattered, and no collision flipped a spin.", "Magnons and disorder of the spins are left out. They add to the resistivity and mix the two spins' currents, the more so the nearer the ordering temperature is, which isn't calculated here.", "A magnet's phonons are interpolated plainly, with no correction from the mesh for the Fermi surface, which can put λ a fifth or more off.", "These numbers are for spins that are held in order, which can itself make directions differ. If the real crystal orders only below 300 K, or not at all, then at 300 K its current isn't polarised, and any disordered moments may scatter more than the phonons do.", "It's in PBEsol since we don't run r²SCAN's linear response on magnets.", "The remaining notes are on the crystal's structure and ground state.", "r²SCAN can give a metal moments that are too large, or that the real one lacks, and can choose the wrong order."], "caution": "Some of these results are doubtful; see the notes after them.", "structure": {"cell": {"a": 6.809}, "sites": [["Nb", "4a", 0, 0, 0], ["Mn", "4c", 0.25, 0.25, 0.25], ["Fe", "16e", 0.6243, 0.6243, 0.6243]], "relaxed_in": "r²SCAN", "starting_structure": "a calculated one from the Alexandria database"}, "values": {"resistivity_300K_microohm_cm": 21, "current_weighted_mean_free_path_300K_nm": 6.4, "currents_spin_polarisation_towards_the_majority_percent": 42, "carriers_by_spin": {"majority": {"plasma_energy_eV": 2.9, "states_at_fermi_level_per_eV_per_atom": 0.29, "electron_phonon_coupling_lambda": 0.19, "transport_electron_phonon_coupling": 0.22}, "minority": {"plasma_energy_eV": 2.7, "states_at_fermi_level_per_eV_per_atom": 0.44, "electron_phonon_coupling_lambda": 0.49, "transport_electron_phonon_coupling": 0.48}}}, "ground_state": {"method": "r²SCAN", "program": "dft", "energy_above_hull_meV_per_atom": 0, "magnetic_order": "ferrimagnetic"}, "notes_on_the_results": {"notes": ["The values aren't for the structure given, but for the one to which it relaxes again in PBEsol, where its volume is 7.1% smaller. The moments within its atoms' spheres are 28% below the ground state's, and its net moment is 9.90 μB per formula unit, against the ground state's 11.93.", "Any mean free path isn't scaled to the converged plasma energies, and its convergence wasn't checked. With an eighth of the points on the mesh for the Fermi surface, the resistivity differs by under 1%. For any spin that carries much of the current, the full mesh's density of states is within 3% of the converged one. The phonons' own mesh wasn't refined. At q = (0.5, 0.5, 0.5) in the reciprocal axes of the cell that is given, where a distortion would double the primitive cell, the phonons are merely interpolated, so an instability there could be missed."]}, "run_times": {"this_property": ["PBEsol single point, 2 runs (6 atoms, spin-polarised): 7 s (5×5×5 k-mesh) and 16 s (11×11×11 k-mesh) on 4 vCPUs (Intel Xeon).", "PBEsol relaxation (6 atoms, 8×8×8 k-mesh, spin-polarised, 5 steps): 19 s on 4 vCPUs (Intel Xeon).", "PBEsol DFPT electron–phonon coupling with its ground state and Boltzmann resistivity (6 atoms, 432 k-points, 16-point q-mesh, 16,000-point fine k- and q-mesh, spin-polarised): 25 min on 16 vCPUs (Intel Xeon).", "Together these used 6.8 vCPU-hours."]}}